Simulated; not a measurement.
{"formula": "Y2AgF7", "space_group": "R-3m", "property": "Seebeck coefficient against doping and temperature", "of": {"carriers": "holes"}, "method": {"name": "Boltzmann equation at a constant relaxation time, on HSE06's bands with spin–orbit coupling, as our own script fitted them to its levels and r²SCAN's", "program": "The DFT code and BoltzTraP2 26.3.1", "known_error": "In our only tests with gaps over 1 eV in r²SCAN, on three oxides and TiCoSb, whose gaps reach 2.2 eV, it fell short of all 14 measured coefficients, typically by a third. Our checks add no k-points between the lines that a note describes, so a value can occasionally be off by several times what they show, above all where many bands cross near an edge, as in a supercell."}, "notes": ["Each mass is that of one parabolic band with as many holes and the same conductivity or Seebeck coefficient.", "While one sign of carrier conducts, the coefficient depends on how the relaxation time changes with energy, and not on its length. The second set of values has scattering in proportion to the density of states, which in doped crystals missed measurements by more, nearly always falling short, and sometimes had the wrong sign.", "Doping only moves the Fermi level in the static crystal's bands, which is crude at 10²¹ per cm³. Phonon drag and polarons are left out, and whether the crystal can be so doped or so heated isn't calculated.", "The remaining notes are on the crystal's structure and ground state.", "r²SCAN puts Cu's and Ag's filled d levels too high, so such a compound's gap is typically 1 to 2 eV too narrow, and can close."], "caution": "Some of these results are doubtful; see the notes after them.", "structure": {"cell": {"a": 3.937, "c": 32.615}, "sites": [["Ag", "3a", 0, 0, 0], ["Y", "6c", 0, 0, 0.4331], ["F", "3b", 0, 0, 0.5], ["F", "6c", 0, 0, 0.0848], ["F", "6c", 0, 0, 0.2194], ["F", "6c", 0, 0, 0.3672]], "relaxed_in": "r²SCAN", "starting_structure": "a calculated one, made by putting other elements into a structure from the Materials Project or the Crystallography Open Database and relaxing it with the learned potential PET-OMat"}, "values": {"net_doping_per_cm3": [1e+18, 1e+19, 1e+20, 1e+21], "seebeck_coefficient_microvolt_per_K": {"300 K": [698, 499, 302, 123], "600 K": [796, 598, 400, 212], "900 K": [840, 641, 443, 248]}, "seebeck_coefficient_with_scattering_by_density_of_states_microvolt_per_K": {"300 K": [665, 467, 268, 74], "600 K": [747, 548, 351, 162], "900 K": [804, 605, 407, 216]}, "seebeck_coefficient_by_axis_microvolt_per_K": {"a": {"300 K": [698, 500, 302, 123], "600 K": [796, 598, 400, 212], "900 K": [840, 641, 443, 248]}, "c": {"300 K": [null, null, null, null], "600 K": [null, null, null, null], "900 K": [null, null, null, null]}}, "conductivity_over_relaxation_time_1e18_per_ohm_m_s": {"300 K": [0.0032, 0.032, 0.31, 2.5], "600 K": [0.0022, 0.022, 0.21, 2.0], "900 K": [0.0017, 0.017, 0.17, 1.6]}, "conductivity_over_relaxation_time_by_axis_1e18_per_ohm_m_s": {"a": {"300 K": [0.0047, 0.047, 0.46, 3.8], "600 K": [0.0033, 0.033, 0.32, 2.9], "900 K": [0.0026, 0.026, 0.25, 2.4]}, "c": {"300 K": [null, null, null, null], "600 K": [null, null, null, null], "900 K": [null, null, null, null]}}, "fermi_level_below_the_valence_band_top_eV": {"300 K": [-0.16, -0.1, -0.04, 0.04], "600 K": [-0.37, -0.25, -0.13, 0.0], "900 K": [-0.61, -0.43, -0.25, -0.06]}, "conductivity_mass_in_electron_masses": {"300 K": [8.9, 8.9, 9.1, 11], "600 K": [13, 13, 13, 14], "900 K": [17, 17, 17, 18]}, "seebeck_mass_in_electron_masses": {"300 K": [4.9, 4.9, 4.8, 4.7], "600 K": [5.2, 5.2, 5.2, 5.3], "900 K": [4.9, 4.9, 4.9, 4.8]}, "highest_power_factor_over_relaxation_time_1e10_W_per_m_K2_s": {"300 K": 4.1, "600 K": 8.8, "900 K": 9.9}, "doping_at_that_power_factor_per_cm3": {"300 K": 5e+20, "600 K": 1e+21, "900 K": 1e+21}, "seebeck_coefficient_at_that_power_factor_microvolt_per_K": {"300 K": 171, "600 K": 212, "900 K": 248}, "gap_of_these_bands_eV": 4.56}, "ground_state": {"method": "r²SCAN", "program": "dft", "energy_above_hull_meV_per_atom": 64, "magnetic_order": "none"}, "notes_on_the_results": {"notes": ["The holes are so heavy that they may hop rather than move in bands, which the calculation assumes.", "The bands are r²SCAN's, corrected by a fit to HSE06's own levels at 38 k-points. Near the edges the fit misses a point that is left out of it by about 1 meV, on average.", "The bands have a gap of 4.56 eV, against a gap of 2.99 eV in r²SCAN with spin–orbit coupling.", "Within 0.3 eV of their top, the valence bands have maxima at the zone-boundary point k = (0, 0, 1.5) (one valley) and at the zone-boundary point k = (0, 0, 1.5) (one valley, 0.16 eV lower). Here k is in the reciprocal axes of the conventional cell. Valleys with a barrier of under 15 meV between them count as one. Where two bands cross, the interpolation can make the crossing look like a valley.", "The sums count the calculated bands' states within 1.2 eV of the band edges, with BoltzTraP2's limit on the Fermi function's argument (fd._FD_XMAX) set to 60. For the second set, our script finds the mean squared velocity at each energy in bins of 0.005 meV, on up to eight randomly shifted k-meshes.", "BoltzTraP2 interpolated the bands from 344 k-points that symmetry leaves distinct, and misses further points near the edges by about 1 meV. The crystal's lattice planes lie up to 10.9 Å apart, so each k-point near a band edge was put on a line of 16 across the zone, at right angles to those planes. As a check, the sums were repeated with lines of half as many, and with a Fourier series that is smoother from one line to the next, each time with other random shifts. That changes the given tables of Seebeck coefficients and conductivities by 4% or less, with a coefficient's size taken as at least 86 μV/K and at most 500. The values along an axis are null wherever it conducts under 2% as well as the best, since the fit's errors of a few meV can exceed the bands' own dispersion along it.", "The values without an axis are for grains of all orientations side by side. It can conduct under 5% as well along c as it does at best, so the coefficient there is of little use.", "The highest power factor is sought among the dopings of 10¹⁷ to 10²¹ per cm³ that give the coefficient the carriers' own sign, and leave the Fermi level within 0.5 eV of the gap. At 600 and 900 K it is still rising at one of those limits."]}, "run_times": {"this_property": ["r²SCAN+SOC single point with band energies, 3 runs (10 atoms, 100 k-points): from 5 s (bands at 8 k-points) to 11 s (bands at 37 k-points) on 16 vCPUs (Intel Xeon), summing to 25 s.", "Gaussian-process model of a hybrid's correction to the bands, 3 runs: 1 s each on 4 vCPUs (AMD EPYC), summing to 3 s.", "HSE06+SOC single point with band energies, 2 runs (10 atoms, 49 k-points, light settings): 1.9 min (bands at 18 k-points) and 2.1 min (bands at 12 k-points) on 16 vCPUs (Intel Xeon).", "r²SCAN+SOC single point with band energies, 2 runs (10 atoms, 100 k-points): 45 s (bands at 148 k-points) and 47 s (bands at 147 k-points) on 16 vCPUs (Intel Xeon).", "BoltzTraP2, band interpolation and Boltzmann transport, 3 runs (10 atoms, 6 bands): from 16 s (176 irreducible k-points) to 20 s (344 irreducible k-points) on 4 vCPUs (AMD EPYC), summing to 56 s.", "BoltzTraP2, band interpolation and search for valleys (10 atoms, 6 bands, 55 irreducible k-points): 3 s on 4 vCPUs (AMD EPYC).", "Together these used 1.7 vCPU-hours."]}}